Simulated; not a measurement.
{"formula": "V5Ru6As", "space_group": "Immm", "property": "magnetic ground state among collinear orders", "method": {"name": "r²SCAN", "program": "dft", "known_error": "On metals of V to Ni other than oxides and halides in our tests, it told rightly whether a magnet has a net moment or is an antiferromagnet in 82 of 96, made strong magnets' net moments 14% too large on average, and gave moments to 13 of 22 that have no magnetic order. Its competing phases and elements may have used any of our builds. Put on one zero, their energies agreed within 0.13 meV per atom in nine of ten, but about one magnetic run in fifty ended in another state."}, "notes": ["The moments are spins alone, and a site's is that within a sphere whose radius is about 0.4 of its atom's shortest bond.", "A label such as V1 counts that element's sites, in the structure's order.", "Plain r²SCAN's moments in the antiferromagnetic metals that we tested were about right where the measured ones are large, but 1 to 2 μB too high where those are about 2 μB or less. Plain r²SCAN also gives moments, small or large, to many metals that have no magnetic order."], "caution": "Some of these results are doubtful; see the notes after them.", "values": {"magnetic_order": "antiferromagnetic", "kind_of_order_is_decided_in_this_method": false, "net_moment_μB_per_formula_unit": 0.0, "site_moments_μB": {"V1": [0.97, -0.97], "V2": [0.1, -0.1]}, "list_of_orders": [{"order": "the ground state's order (spins opposed in all of the V1–V1 pairs at 4.11 Å, none at 6.38 Å and half at 7.23 Å)", "energy_meV_per_magnetic_atom": -0.5}, {"order": "parallel spins", "energy_meV_per_magnetic_atom": 0}, {"order": "spins opposed in all of the V1–V1 pairs at 4.11 Å, all at 6.38 Å and half at 7.23 Å", "energy_meV_per_magnetic_atom": 2.7}, {"order": "spins opposed in none of the V1–V1 pairs at 4.11 Å, half at 6.38 Å and 1/4 at 7.23 Å", "energy_meV_per_magnetic_atom": 7.8}]}, "structure": {"cell": {"a": 4.114, "b": 6.377, "c": 12.301}, "sites": [["V", "2a", 0, 0, 0], ["V", "4i", 0, 0, 0.3174], ["V", "4j", 0.5, 0, 0.1464], ["Ru", "4h", 0, 0.2249, 0.5], ["Ru", "8l", 0, 0.2644, 0.1682], ["As", "2d", 0.5, 0, 0.5]], "relaxed_in": "r²SCAN", "starting_structure": "a calculated one from the Alexandria database"}, "ground_state": {"method": "r²SCAN", "program": "dft", "energy_above_hull_meV_per_atom": 45}, "notes_on_the_results": {"notes": ["By their coarse meshes of k-points, the list's energies can be several meV off.", "The magnetic order is undecided, since the lowest states are too close to rank with confidence. One of them has a net moment of 1.1 μB per formula unit, and the values are for another. Spins are opposed in all of the V1–V1 pairs at 4.11 Å. The spins form alternating (101) layers, 3.9 Å apart.", "This is the lowest state found from seven collinear starts. The list's distances and energies, per magnetic atom, are from rougher runs with fewer k-points, on the structure relaxed from parallel spins. With the two compared states relaxed and with the full k-points, this state lies 1.9 meV per magnetic atom below parallel spins. The list leaves out further states, from +17.1 up. The atoms that count as magnetic here are 1/5 of the V."]}}